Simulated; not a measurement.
{"material": "amorphous Sb₄₇S₅₃", "family": "infrared chalcogenide glasses", "design": {"base": "S", "second": "Sb", "second_percent": 47, "third": null, "third_percent": 0, "fourth": null, "fourth_percent": 0}, "nominal_atomic_percent": {"S": 53.0, "Sb": 47.0}, "method": "One cell of this glass, which learned potentials quenched from the melt and DFT then relaxed. One cell's values scatter about the glass's. The melts were cooled under a load, which was chosen to bring six trial glasses near their measured densities. So fast a quench leaves more disorder than a real glass has, and the composition may really crystallise or unmix. VASP then calculated the cells in r²SCAN+rVV10 at one k-point, without spin. A cell counts as relaxed if no force is over 0.15 eV/Å. A learned potential proposes how the ions follow a strain or a field, and directions in which it slides are pinned. That can leave one cell's modulus a fifth too high. The moduli are Voigt's averages, an upper bound. Neighbours are counted within 0.4 Å of the sum of their covalent radii but not across four-membered rings, and their means are over the atoms. The mean bond length averages each kind of bond's median. The formation energy is from the elements' crystals and molecules, whose runs had their own cutoff and k-meshes, with no correction. The electrons' responses are plain r²SCAN's. The spectrum is of independent electrons on a finer mesh, with the empty bands raised by HSE06's shift. Tauc's line is fitted where α is 100,000 to 400,000 per cm. The index is at 1550 nm, from that spectrum alone. The index leaves out the defects' absorption, below the Tauc gap or under 0.25 eV in r²SCAN. A nearly gapless cell's index can be a fifth from the others'.", "check_against_measurements": {"summary": "Against measurements on chalcogenide films and glasses, this method's mean error, and its root-mean-square error in a change, were: density 3% low and 4% (32 cases, and 1 with no value); Young's modulus 14% low and 20% (32 cases); index 7% high and 11% (18 cases); dielectric constant κ 4% high and 24% (8 cases, and 2 with no value); Tauc gap 22% low and 29% (27 cases). Over amorphous materials of all sorts, they were 1% high and 2% for 50 bond lengths, and 1% high and 13% for 53 coordination numbers. Between like materials the Tauc gap did no better than predicting no change. There were too few cases to judge dielectric constant κ. No formation energy or thermal conductivity was compared.", "properties": {"density": {"bar": "met", "least_change_taken_as_resolved": "10%"}, "Young's modulus": {"bar": "missed, with an error in a change of 20%, against a bar of 13% and 44% for predicting no change", "least_change_taken_as_resolved": "22%"}, "refractive index": {"bar": "missed, with an error in a change of 11%, against a bar of 3.5% and 22% for predicting no change", "least_change_taken_as_resolved": "13%"}, "mean bond length": {"bar": "missed, with an error in a change of 2.7% among films, against a bar of 2% and 22% for predicting no change", "least_change_taken_as_resolved": "4%"}, "mean coordination number": {"bar": "missed, with an error in a change of 13% (15% among films), against a bar of 10% and 69% for predicting no change", "least_change_taken_as_resolved": "17%"}}, "failed": {"Tauc gap, between like materials": "an error in a change of 29%, against a bar of 9% and 24% for predicting no change"}}, "atoms_in_the_cell": {"S": 52, "Sb": 46}, "density_g_per_cm3": 4.283, "youngs_modulus_gpa": 20.011, "mean_coordination": 2.51, "mean_bond_length_angstrom": 2.544, "formation_energy_ev_per_atom": -0.166, "static_dielectric_constant": 17.089, "refractive_index": 3.021, "tauc_gap_ev": 1.395, "bulk_modulus_gpa": 16.091, "shear_modulus_gpa": 7.74, "electronic_dielectric_constant": 8.582, "hse06_gap_between_levels_at_gamma_ev": 1.482, "failures": [], "structure_from_the_learned_potential": {"cubic_cell_side_angstrom": 14.067, "positions_angstrom": {"S": [[1.744, 12.676, 3.396], [3.543, 8.247, 7.678], [8.642, 1.267, 9.23], [10.921, 7.826, 12.032], [12.753, 1.986, 5.706], [12.454, 7.922, 3.99], [3.555, 2.698, 3.052], [13.846, 7.822, 9.674], [2.357, 7.463, 0.753], [12.809, 4.1, 2.315], [4.382, 12.711, 7.172], [6.36, 4.181, 10.306], [6.296, 1.518, 13.361], [12.136, 9.911, 6.73], [12.901, 13.332, 8.234], [7.42, 12.06, 8.954], [13.117, 9.271, 0.745], [13.104, 5.023, 7.453], [11.44, 10.814, 10.365], [5.993, 7.779, 2.078], [5.97, 8.097, 10.469], [10.175, 13.435, 6.126], [3.21, 13.538, 10.468], [7.368, 11.794, 5.04], [9.831, 9.44, 1.697], [9.064, 9.104, 5.385], [6.954, 9.979, 13.46], [6.23, 4.622, 2.396], [0.108, 12.643, 12.333], [1.406, 10.952, 6.622], [8.415, 13.074, 11.857], [4.474, 11.012, 1.773], [3.08, 6.424, 11.501], [1.046, 4.135, 13.396], [9.379, 6.052, 3.822], [0.653, 2.005, 8.806], [1.706, 9.103, 3.55], [9.212, 8.481, 8.809], [12.195, 1.736, 12.957], [9.249, 3.912, 12.613], [8.194, 2.755, 5.042], [6.377, 5.717, 13.12], [4.831, 14.052, 4.065], [12.009, 0.453, 2.769], [7.51, 13.019, 1.288], [3.397, 10.466, 12.421], [10.849, 12.414, 13.779], [3.362, 2.755, 10.705], [9.516, 4.621, 8.889], [12.625, 4.724, 11.079], [2.612, 1.065, 13.773], [9.53, 3.101, 1.869]], "Sb": [[7.31, 2.44, 2.758], [1.081, 6.549, 12.9], [3.914, 11.754, 4.134], [13.669, 10.978, 8.331], [9.792, 10.446, 7.354], [5.309, 4.595, 5.65], [8.552, 0.562, 13.779], [2.808, 4.902, 2.287], [5.31, 10.848, 8.517], [5.401, 8.783, 6.072], [4.912, 6.294, 8.958], [1.484, 2.045, 4.332], [2.71, 4.265, 6.938], [1.754, 6.872, 6.386], [6.276, 13.775, 6.029], [12.572, 13.591, 5.796], [3.828, 6.693, 4.392], [5.596, 11.749, 12.381], [4.881, 7.818, 12.666], [8.219, 5.599, 11.134], [1.36, 0.659, 11.637], [11.513, 7.614, 1.758], [11.929, 13.568, 11.876], [6.817, 0.01, 10.28], [1.458, 9.721, 1.186], [0.296, 10.943, 4.439], [0.509, 4.739, 4.019], [2.753, 11.18, 10.159], [10.851, 10.968, 3.364], [6.993, 6.559, 6.997], [7.649, 6.203, 1.187], [3.391, 3.354, 13.142], [6.814, 10.126, 1.871], [12.51, 2.71, 8.057], [1.617, 4.131, 9.643], [12.945, 9.177, 11.554], [11.914, 6.282, 9.301], [13.839, 1.888, 1.869], [10.927, 2.919, 11.119], [10.661, 7.237, 5.556], [10.305, 3.73, 4.105], [9.385, 9.545, 10.996], [9.059, 13.241, 3.869], [5.16, 13.666, 0.541], [7.577, 3.278, 8.302], [12.553, 12.43, 1.489]]}}, "structure_relaxed_by_dft": {"cubic_cell_side_angstrom": 14.124, "positions_angstrom": {"S": [[1.649, 12.684, 2.981], [3.54, 8.489, 7.627], [8.7, 1.413, 9.251], [11.209, 7.492, 12.07], [12.613, 2.126, 5.699], [12.366, 7.895, 4.163], [3.578, 2.684, 3.226], [0.196, 7.797, 9.848], [2.19, 7.351, 0.884], [12.992, 4.008, 2.198], [4.408, 12.736, 7.219], [6.377, 4.358, 10.275], [6.264, 1.378, 13.169], [12.507, 9.86, 6.866], [12.659, 13.415, 8.188], [7.622, 12.22, 8.524], [12.907, 9.169, 0.887], [13.377, 5.135, 7.6], [12.121, 10.768, 10.604], [5.924, 7.781, 1.998], [5.875, 8.188, 10.625], [10.116, 13.38, 6.015], [2.495, 13.13, 10.217], [7.269, 11.823, 4.87], [9.669, 9.328, 1.88], [9.201, 9.335, 5.789], [6.839, 9.978, 13.4], [6.31, 4.561, 2.412], [14.124, 12.873, 12.868], [1.432, 11.601, 6.352], [8.452, 13.027, 11.699], [4.396, 11.002, 1.706], [3.185, 6.142, 11.771], [1.164, 3.878, 13.491], [9.172, 6.245, 4.089], [0.633, 1.966, 8.677], [1.491, 9.184, 3.631], [9.479, 8.691, 9.135], [12.021, 1.756, 13.1], [9.263, 4.011, 12.645], [8.463, 2.76, 5.057], [6.456, 5.769, 13.214], [4.696, 14.079, 3.998], [11.99, 0.425, 2.723], [7.509, 12.981, 1.096], [3.27, 10.465, 12.678], [10.73, 12.449, 13.838], [3.333, 2.537, 10.585], [9.65, 4.799, 8.968], [12.811, 4.626, 11.175], [2.733, 0.891, 13.618], [9.705, 3.322, 1.868]], "Sb": [[7.575, 2.477, 2.762], [1.072, 6.3, 13.024], [3.745, 11.81, 3.994], [13.949, 11.32, 8.214], [10.237, 10.586, 7.695], [5.392, 4.794, 5.682], [8.523, 0.461, 13.65], [2.892, 4.886, 2.36], [5.489, 10.957, 8.559], [5.549, 9.124, 6.194], [4.837, 6.556, 9.052], [1.445, 2.08, 4.421], [2.758, 4.353, 6.853], [1.835, 6.984, 6.357], [6.208, 13.787, 5.92], [12.499, 13.79, 5.722], [3.887, 6.805, 4.317], [5.418, 11.677, 12.307], [4.858, 7.77, 12.877], [8.304, 5.729, 11.167], [1.214, 0.58, 11.655], [11.361, 7.515, 1.962], [11.953, 13.633, 12.01], [6.933, 14.07, 10.068], [1.183, 9.592, 1.217], [0.179, 11.175, 4.31], [0.498, 4.769, 3.972], [2.258, 10.702, 10.416], [10.747, 10.943, 3.421], [6.959, 6.801, 7.139], [7.674, 6.234, 1.241], [3.509, 3.225, 12.981], [6.724, 10.143, 1.798], [12.572, 2.903, 8.087], [1.641, 4.053, 9.514], [13.939, 9.458, 11.635], [12.153, 6.524, 9.712], [13.982, 1.748, 1.901], [10.958, 2.969, 11.19], [10.614, 7.289, 5.807], [10.408, 4.014, 4.124], [10.064, 9.5, 11.396], [9.008, 13.237, 3.762], [5.145, 13.678, 0.38], [7.698, 3.485, 8.334], [12.406, 12.39, 1.512]]}}, "run_times": ["melt and quench on a learned NEP in LAMMPS, and an anneal on PET-MAD-S 1.6, 6 runs (98 to 102 atoms): 1,038 to 1,105 s each on 4 vCPUs (AMD EPYC).", "r²SCAN+rVV10 relaxation in VASP, 6 runs (98 to 102 atoms): 253 to 997 s each on 16 vCPUs (AMD EPYC, Intel Xeon).", "r²SCAN response to a field in VASP, 3 runs (98 to 102 atoms): 2,310 to 2,393 s each on 16 vCPUs (AMD EPYC).", "r²SCAN+rVV10 force constants in VASP, 2 runs (98 to 102 atoms): 546 to 966 s each on 16 vCPUs (AMD EPYC, Intel Xeon).", "r²SCAN+rVV10 elastic constants in VASP, 6 runs (98 to 102 atoms): 655 to 2,124 s each on 16 vCPUs (AMD EPYC, Intel Xeon).", "HSE06 levels in VASP, 4 runs (98 to 102 atoms): 139 to 240 s each on 16 vCPUs (AMD EPYC, Intel Xeon).", "r²SCAN optical spectrum in VASP, 4 runs (98 to 102 atoms): 535 to 795 s each on 16 vCPUs (AMD EPYC).", "r²SCAN response to a field in VASP, with no result: 10,128 s on 16 vCPUs (AMD EPYC).", "r²SCAN+rVV10 force constants in VASP, with no result: 161 s on 16 vCPUs (Intel Xeon)."]}